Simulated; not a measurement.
{"material": "P6₃/mcm Hf₅Ge₃(10-10) on R-3c Ti₂O₃(01-12)", "family": "joints between two conductors", "design": {"substrate": "Ti2O3", "film": "Hf5Ge3", "fit": 1}, "method": "One abrupt interface between two stoichiometric slabs in vacuum, at 0 K, with the film strained to the substrate. Indices are on the axes of each space group's standard setting. Each crystal was relaxed beforehand in r²SCAN+rVV10 in VASP. The learned potential PET-MAD ranked its faces and endings, and with D3 chose the arrangement, and but for magnetic metals and some other magnets set the film's thinning and inner displacements and each slab's far face, which DFT holds as they are. r²SCAN+rVV10 in our DFT code (PAW, 480 eV, dipole correction) relaxed up to 6 Å on each side of the interface, and the same atoms of each slab alone, for up to three pairs of endings. The values are those of the pair with the highest work of separation less the cost of its two cuts, which is the potential's less what the bare slabs gain in DFT.", "check_against_measurements": {"summary": "The works were compared with published values for 30 pairs. The 6 pairs of solid elements, whose values rest on estimated surface energies, were 0.27 J/m² off (root mean square), but the 24 of a metal on a carbide, nitride or boride, mostly measured as liquid drops and then raised by 28% (the median by which the solid metals' calculated surface energies exceed their liquids' measured surface tensions), were 1.3 J/m² too high on average, and their differences hardly beat predicting none (1.15 against 1.26 J/m²). The work functions of 41 faces, nearly all of elements, were 0.31 eV off, and 0.11 eV too low on average. Works between other compounds, and the distance, are unchecked. About a fifth of the library was added after this comparison: most of its magnets, ordered alloys and semimetals, every crystal of over 24 atoms, and those with Pr, Nd or a noble gas.", "properties": {"work of separation": {"bar": "missed, with an error in a change of 1.18 J/m², against a bar of 0.45 and 1.44 for predicting no change", "least_change_taken_as_resolved": "1.45 J/m²"}, "contact potential": {"bar": "missed, with an error in a change of 0.41 eV, against a bar of 0.30 and 0.82 for predicting no change", "least_change_taken_as_resolved": "0.45 eV"}}}, "warnings": ["Nothing tests how far the two crystals would react in time, or whether this interface could be grown. Other faces, endings or oxygen contents can give very different values."], "substrate": {"formula": "Ti2O3", "space_group": "R-3c", "lattice_lengths_A": [5.09, 5.09, 13.769], "face": "(01-12)", "cells_in_the_ending": 1, "outer_planes_before_relaxing": "O₂, Ti₂ at 0.5 Å, O₂ at 1.2 Å, Ti₂ at 1.9 Å", "on_the_relaxed_bare_face": "each element's outermost atom lies at a depth of 0.0 Å for O and 0.5 Å for Ti", "bare_work_function_eV": 2.92}, "film": {"formula": "Hf5Ge3", "space_group": "P6_3/mcm", "lattice_lengths_A": [7.929, 7.929, 5.502], "face": "(10-10)", "cells_in_the_ending": 1, "outer_planes_before_relaxing": "Hf₂, Hf₂ at 0.6 Å, Ge₂ at 0.9 Å, Ge₂ at 2.5 Å", "on_the_relaxed_bare_face": "each element's outermost atom lies at a depth of 0.0 Å for Hf and 0.6 Å for Ge", "note": "The lattice lengths are the unstrained crystal's, and the bare levels the strained film's.", "bare_work_function_eV": 3.86}, "fit": "2 cells of Hf₅Ge₃(10-10) on 3 of Ti₂O₃(01-12), with [0001] along [01-1-1], in 83.2 Å² and 184 atoms; the film is strained by −0.9% and −3.7% in the plane and +1.9% along its normal", "values": {"work_of_separation_J_per_m2": 2.68, "shortest_distance_across_A": 2.05, "contact_potential_eV": 0.93}, "standard_errors": {}, "definitions": {"work_of_separation_J_per_m2": "The energy to part the interface into two relaxed slabs, with the film still strained.", "shortest_distance_across_A": "The shortest distance between an atom of the substrate and one of the film.", "contact_potential_eV": "The film's work function less the substrate's, on the bare faces that join."}, "search": ["the learned potential PET-MAD, with D3's dispersion, relaxed 30 placings of 3 pairs of endings, and has a work of separation of 2.93 J/m² for this one", "Ti₂O₃ ends, before relaxing and in one cell of its face, in O₂, Ti₂ at 0.5 Å, O₂ at 1.2 Å, Ti₂ at 1.9 Å", "Hf₅Ge₃ ends, before relaxing and in one cell of its face, in Hf₂, Hf₂ at 0.6 Å, Ge₂ at 0.9 Å, Ge₂ at 2.5 Å"], "other_endings": ["in the same DFT with Hf₅Ge₃ ending in Hf₂Ge₂, Hf₂ at 1.7 Å, Hf₂ at 2.3 Å, Ge₂ at 2.7 Å, which ranks 0.86 J/m² behind: contact potential +0.83 eV and work of separation 1.83 J/m², with a bare work function of 3.76 eV for Hf₅Ge₃ and Hf–O nearest across (its joined cell's furthest atom, of Ti, moved 0.53 Å)", "in the same DFT with Hf₅Ge₃ ending in Ge₂, Hf₂ at 0.4 Å, Hf₂ at 0.9 Å, Hf₂Ge₂ at 2.7 Å, which ranks 0.94 J/m² behind: contact potential +1.55 eV and work of separation 1.54 J/m², with a bare work function of 4.47 eV for Hf₅Ge₃ and Hf–O nearest across (its joined cell's furthest atom, of Ti, moved 0.39 Å)"], "bonding": "shortest distance across 2.05 Å (Hf–O, the film's atom first); contacts within 1.17 times their covalent radii and 0.7 Å of both atoms' shortest: Hf–O 13.2 per nm² at 2.05–2.60 Å, Hf–Ti 3.6 per nm² at 2.74–2.81 Å, Ge–Ti 2.4 per nm² at 2.74–2.80 Å", "structure": {"cell_A": [[0.0, 5.45, 0.0], [-15.27, 0.0, 0.0], [0.0, 0.0, 40.32]], "symbols": "O O Ti Ti O O Ti Ti O O O O Ti Ti O O Ti Ti O O O O Ti Ti O O Ti Ti O O O O Ti Ti O O Ti Ti O O O O Ti Ti O O Ti Ti O O O O Ti Ti O O Ti Ti O O O O Ti Ti O O Ti Ti O O O O Ti Ti O O Ti Ti O O O O Ti Ti O O Ti Ti O O O O Ti Ti O O Ti Ti O O O O Ti Ti O O Ti Ti O O O O Ti Ti O O Ti Ti O O Hf Hf Ge Ge Hf Hf Hf Hf Ge Ge Ge Ge Hf Hf Hf Hf Hf Hf Ge Ge Hf Hf Hf Hf Ge Ge Ge Ge Hf Hf Hf Hf Hf Hf Ge Ge Hf Hf Hf Hf Ge Ge Ge Ge Hf Hf Hf Hf Hf Hf Ge Ge Hf Hf Hf Hf Ge Ge Ge Ge Hf Hf Hf Hf", "substrate_atoms": 120, "positions_from_the_learned_potential_A": [[-6.8, 0.83, 6.52], [-5.92, 3.56, 6.51], [-10.38, 5.26, 7.09], [-7.44, 2.54, 7.08], [-8.61, 4.1, 7.58], [-9.2, 1.38, 7.57], [-7.62, 0.23, 8.3], [-5.11, 2.96, 8.3], [-5.89, 4.77, 8.89], [-6.84, 2.05, 8.89], [-9.38, 2.86, 10.2], [-8.43, 0.14, 10.21], [-7.66, 1.97, 10.71], [-5.06, 4.69, 10.71], [-6.03, 0.87, 11.38], [-6.69, 3.59, 11.38], [-10.18, 2.5, 12.09], [-7.64, 5.22, 12.09], [-8.44, 1.62, 12.55], [-9.38, 4.34, 12.55], [-6.83, 5.22, 13.93], [-5.89, 2.5, 13.93], [-5.09, 4.34, 14.39], [-7.64, 1.62, 14.39], [-8.59, 3.23, 15.08], [-9.22, 0.5, 15.09], [-7.62, 4.83, 15.8], [-5.07, 2.17, 15.8], [-5.83, 4.02, 16.28], [-6.79, 1.23, 16.21], [-9.24, 2.05, 17.53], [-8.41, 4.85, 17.66], [-7.46, 1.19, 18.06], [-10.07, 3.84, 18.02], [-5.96, 0.12, 18.84], [-6.66, 2.9, 18.61], [-10.03, 1.35, 19.28], [-7.6, 4.24, 19.71], [-8.24, 0.73, 19.86], [-9.39, 3.31, 19.77], [-1.71, 0.83, 6.52], [-0.83, 3.56, 6.51], [-5.29, 5.26, 7.09], [-2.35, 2.54, 7.08], [-3.52, 4.1, 7.58], [-4.11, 1.38, 7.57], [-2.53, 0.23, 8.3], [-0.02, 2.96, 8.3], [-0.8, 4.77, 8.89], [-1.75, 2.05, 8.89], [-4.29, 2.86, 10.2], [-3.34, 0.14, 10.21], [-2.57, 1.97, 10.71], [-15.24, 4.69, 10.71], [-0.94, 0.87, 11.38], [-1.6, 3.59, 11.38], [-5.09, 2.5, 12.09], [-2.54, 5.22, 12.09], [-3.35, 1.62, 12.55], [-4.29, 4.34, 12.55], [-1.74, 5.22, 13.93], [-0.8, 2.5, 13.93], [-0.0, 4.34, 14.39], [-2.54, 1.62, 14.39], [-3.48, 3.26, 15.08], [-4.15, 0.54, 15.09], [-2.58, 4.9, 15.78], [-15.27, 2.14, 15.78], [-0.85, 3.97, 16.2], [-1.78, 1.31, 16.24], [-4.28, 2.22, 17.66], [-3.26, 4.95, 17.66], [-2.55, 1.33, 18.08], [-4.97, 4.06, 18.13], [-0.82, 0.25, 18.5], [-1.61, 2.89, 18.95], [-5.18, 2.08, 19.76], [-2.15, 4.82, 19.75], [-3.48, 0.95, 19.94], [-3.87, 3.7, 19.97], [-11.89, 0.83, 6.52], [-11.01, 3.56, 6.51], [-0.2, 5.26, 7.09], [-12.53, 2.54, 7.08], [-13.7, 4.1, 7.58], [-14.29, 1.38, 7.57], [-12.71, 0.23, 8.3], [-10.2, 2.96, 8.3], [-10.98, 4.77, 8.89], [-11.93, 2.05, 8.89], [-14.47, 2.86, 10.2], [-13.52, 0.14, 10.21], [-12.75, 1.97, 10.71], [-10.15, 4.69, 10.71], [-11.12, 0.87, 11.38], [-11.78, 3.59, 11.38], [0.0, 2.5, 12.09], [-12.73, 5.22, 12.09], [-13.53, 1.62, 12.55], [-14.47, 4.34, 12.55], [-11.92, 5.22, 13.93], [-10.98, 2.5, 13.93], [-10.18, 4.34, 14.39], [-12.73, 1.62, 14.39], [-13.67, 3.25, 15.07], [-14.32, 0.5, 15.11], [-12.71, 4.87, 15.78], [-10.22, 2.11, 15.78], [-10.98, 3.97, 16.26], [-11.93, 1.21, 16.31], [-14.39, 2.15, 17.57], [-13.49, 4.75, 17.65], [-12.83, 1.11, 18.26], [-0.04, 3.94, 17.97], [-11.23, 5.3, 19.16], [-11.61, 2.59, 18.72], [-15.22, 1.73, 19.44], [-12.76, 3.97, 19.42], [-13.6, 0.74, 20.16], [-14.62, 3.65, 19.83], [-1.53, 5.24, 33.67], [-5.35, 2.51, 33.67], [-6.4, 5.23, 33.81], [-0.48, 2.51, 33.8], [-4.41, 5.23, 32.05], [-2.46, 2.51, 32.05], [-7.25, 1.15, 31.47], [-7.25, 3.87, 31.46], [-4.91, 2.51, 31.02], [-1.96, 5.24, 31.02], [-5.77, 5.24, 29.5], [-1.1, 2.51, 29.51], [-3.44, 1.15, 29.06], [-3.44, 3.87, 29.07], [-6.27, 2.52, 28.55], [-0.6, 5.23, 28.55], [-5.44, 5.25, 26.76], [-1.44, 2.5, 26.76], [-2.61, 5.23, 26.76], [-4.27, 2.53, 26.76], [-0.62, 5.19, 24.94], [-6.26, 2.52, 25.04], [-3.39, 1.1, 24.43], [-3.49, 3.83, 24.39], [-1.11, 2.5, 23.96], [-5.76, 5.35, 24.07], [-1.98, 5.11, 22.45], [-4.93, 2.33, 22.54], [-14.87, 1.06, 22.08], [-14.92, 3.77, 21.87], [-2.47, 2.35, 21.29], [-4.54, 5.1, 21.46], [-9.16, 5.24, 33.67], [-12.99, 2.51, 33.67], [-14.03, 5.23, 33.81], [-8.11, 2.51, 33.8], [-12.05, 5.23, 32.05], [-10.1, 2.51, 32.05], [-14.89, 1.15, 31.47], [-14.89, 3.87, 31.46], [-12.55, 2.51, 31.02], [-9.6, 5.24, 31.02], [-13.41, 5.24, 29.5], [-8.73, 2.51, 29.51], [-11.07, 1.15, 29.06], [-11.07, 3.87, 29.07], [-13.91, 2.52, 28.55], [-8.24, 5.23, 28.55], [-13.07, 5.25, 26.76], [-9.07, 2.5, 26.76], [-10.24, 5.23, 26.76], [-11.9, 2.53, 26.76], [-8.22, 5.25, 25.06], [-13.92, 2.53, 24.96], [-11.11, 1.2, 24.46], [-11.07, 3.93, 24.48], [-8.73, 2.47, 24.11], [-13.42, 5.22, 23.99], [-9.57, 5.35, 22.59], [-12.52, 2.68, 22.43], [-7.33, 1.11, 21.76], [-7.15, 3.84, 22.41], [-9.97, 2.79, 21.68], [-12.0, 0.05, 21.55]], "relaxed_positions_A": [[-6.8, 0.83, 6.52], [-5.92, 3.56, 6.51], [-10.38, 5.26, 7.09], [-7.44, 2.54, 7.08], [-8.61, 4.1, 7.58], [-9.2, 1.38, 7.57], [-7.62, 0.23, 8.3], [-5.11, 2.96, 8.3], [-5.89, 4.77, 8.89], [-6.84, 2.05, 8.89], [-9.38, 2.86, 10.2], [-8.43, 0.14, 10.21], [-7.66, 1.97, 10.71], [-5.06, 4.69, 10.71], [-6.03, 0.87, 11.38], [-6.69, 3.59, 11.38], [-10.18, 2.5, 12.09], [-7.64, 5.22, 12.09], [-8.44, 1.62, 12.55], [-9.38, 4.34, 12.55], [-6.83, 5.22, 13.93], [-5.89, 2.5, 13.93], [-5.09, 4.34, 14.39], [-7.64, 1.62, 14.39], [-8.59, 3.23, 15.07], [-9.23, 0.51, 15.08], [-7.65, 4.84, 15.8], [-5.08, 2.19, 15.81], [-5.85, 4.03, 16.27], [-6.79, 1.23, 16.22], [-9.25, 2.12, 17.54], [-8.4, 4.89, 17.64], [-7.45, 1.23, 18.05], [-10.17, 3.93, 18.09], [-5.95, 0.17, 18.86], [-6.66, 2.95, 18.63], [-10.07, 1.38, 19.27], [-7.65, 4.29, 19.67], [-8.27, 0.77, 19.84], [-9.41, 3.34, 19.79], [-1.71, 0.83, 6.52], [-0.83, 3.56, 6.51], [-5.29, 5.26, 7.09], [-2.35, 2.54, 7.08], [-3.52, 4.1, 7.58], [-4.11, 1.38, 7.57], [-2.53, 0.23, 8.3], [-0.02, 2.96, 8.3], [-0.8, 4.77, 8.89], [-1.75, 2.05, 8.89], [-4.29, 2.86, 10.2], [-3.34, 0.14, 10.21], [-2.57, 1.97, 10.71], [-15.24, 4.69, 10.71], [-0.94, 0.87, 11.38], [-1.6, 3.59, 11.38], [-5.09, 2.5, 12.09], [-2.54, 5.22, 12.09], [-3.35, 1.62, 12.55], [-4.29, 4.34, 12.55], [-1.74, 5.22, 13.93], [-0.8, 2.5, 13.93], [0.0, 4.34, 14.39], [-2.54, 1.62, 14.39], [-3.48, 3.27, 15.09], [-4.15, 0.54, 15.1], [-2.56, 4.91, 15.8], [-15.26, 2.13, 15.77], [-0.84, 3.97, 16.21], [-1.78, 1.31, 16.25], [-4.3, 2.25, 17.69], [-3.28, 4.96, 17.67], [-2.61, 1.36, 18.06], [-5.0, 4.12, 18.1], [-0.89, 0.27, 18.56], [-1.66, 2.89, 18.95], [-5.22, 2.08, 19.79], [-2.2, 4.77, 19.76], [-3.49, 0.95, 19.98], [-3.9, 3.7, 20.03], [-11.89, 0.83, 6.52], [-11.01, 3.56, 6.51], [-0.2, 5.26, 7.09], [-12.53, 2.54, 7.08], [-13.7, 4.1, 7.58], [-14.29, 1.38, 7.57], [-12.71, 0.23, 8.3], [-10.2, 2.96, 8.3], [-10.98, 4.77, 8.89], [-11.93, 2.05, 8.89], [-14.47, 2.86, 10.2], [-13.52, 0.14, 10.21], [-12.75, 1.97, 10.71], [-10.15, 4.69, 10.71], [-11.12, 0.87, 11.38], [-11.78, 3.59, 11.38], [0.0, 2.5, 12.09], [-12.73, 5.22, 12.09], [-13.53, 1.62, 12.55], [-14.47, 4.34, 12.55], [-11.92, 5.22, 13.93], [-10.98, 2.5, 13.93], [-10.18, 4.34, 14.39], [-12.73, 1.62, 14.39], [-13.66, 3.24, 15.08], [-14.32, 0.51, 15.09], [-12.69, 4.87, 15.8], [-10.2, 2.09, 15.8], [-10.97, 3.95, 16.26], [-11.91, 1.21, 16.3], [-14.47, 2.18, 17.61], [-13.55, 4.82, 17.62], [-12.87, 1.16, 18.26], [-0.08, 3.99, 18.0], [-11.28, 5.36, 19.16], [-11.67, 2.64, 18.69], [-15.26, 1.76, 19.48], [-12.83, 4.05, 19.43], [-13.61, 0.75, 20.13], [-14.67, 3.67, 19.85], [-1.54, 5.23, 33.7], [-5.36, 2.5, 33.7], [-6.41, 5.22, 33.84], [-0.49, 2.51, 33.83], [-4.43, 5.23, 32.08], [-2.48, 2.5, 32.08], [-7.27, 1.14, 31.5], [-7.27, 3.86, 31.49], [-4.92, 2.5, 31.05], [-1.98, 5.23, 31.05], [-5.79, 5.23, 29.54], [-1.11, 2.5, 29.54], [-3.45, 1.14, 29.09], [-3.45, 3.87, 29.1], [-6.28, 2.51, 28.58], [-0.61, 5.22, 28.58], [-5.45, 5.24, 26.79], [-1.45, 2.49, 26.79], [-2.62, 5.22, 26.79], [-4.28, 2.52, 26.79], [-0.63, 5.2, 24.97], [-6.28, 2.53, 25.05], [-3.39, 1.09, 24.45], [-3.51, 3.82, 24.41], [-1.13, 2.51, 23.98], [-5.78, 5.36, 24.09], [-1.97, 5.1, 22.47], [-4.96, 2.33, 22.57], [-14.83, 1.08, 22.11], [-14.93, 3.77, 21.9], [-2.53, 2.36, 21.34], [-4.52, 5.11, 21.54], [-9.18, 5.23, 33.7], [-13.0, 2.5, 33.7], [-14.05, 5.22, 33.84], [-8.13, 2.51, 33.83], [-12.06, 5.23, 32.08], [-10.11, 2.5, 32.08], [-14.9, 1.14, 31.5], [-14.9, 3.86, 31.49], [-12.56, 2.5, 31.05], [-9.61, 5.23, 31.05], [-13.42, 5.23, 29.54], [-8.75, 2.5, 29.54], [-11.08, 1.14, 29.09], [-11.08, 3.87, 29.1], [-13.92, 2.51, 28.58], [-8.25, 5.22, 28.58], [-13.09, 5.24, 26.79], [-9.08, 2.49, 26.79], [-10.25, 5.22, 26.79], [-11.92, 2.52, 26.79], [-8.22, 5.21, 25.1], [-13.94, 2.49, 25.01], [-11.14, 1.19, 24.5], [-11.06, 3.91, 24.52], [-8.75, 2.44, 24.13], [-13.42, 5.17, 24.02], [-9.58, 5.37, 22.65], [-12.52, 2.69, 22.49], [-7.36, 1.1, 21.76], [-7.17, 3.84, 22.4], [-9.98, 2.78, 21.68], [-12.01, 0.08, 21.58]], "largest_force_eV_per_A": 0.069}, "run_times": ["structure search with the learned potential PET-MAD and D3 (184 atoms): 325 s on 16 vCPUs (Intel Xeon).", "r²SCAN+rVV10 relaxation of a slab in our DFT code, 7 runs (64 to 184 atoms): 110 to 3,534 s each on 16 vCPUs (Intel Xeon).", "r²SCAN+rVV10 single point of a slab in our DFT code, 7 runs (64 to 184 atoms): 114 to 652 s each on 16 vCPUs (AMD EPYC, Intel Xeon)."]}